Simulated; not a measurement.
{"formula": "Rb2CaH2Cl2", "space_group": "I4/mmm", "property": "effective masses", "method": {"name": "r²SCAN+rVV10 without spin–orbit coupling or phonons, as the bare bands' conductivity masses, averaged over each edge's carriers at 300 K", "program": "The DFT code and BoltzTraP2 26.3.1", "known_error": "We have no test on bands as narrow as its holes', whose masses depend strongly on the functional, and whose real carriers often hop as small polarons, while in our tests the electrons' masses of 12 semiconductors were 8% off HSE06's."}, "notes": ["A carrier's mass is the harmonic mean over directions.", "The distance to the next band is the least at one k-point, among the states within 0.1 eV of the edge.", "Values are capped at 50 mₑ. A heavier mass is only rough, and the interpolation's noise can make it far too light.", "Coordinates of k are in the reciprocal axes of the conventional cell.", "The remaining notes are on the crystal's structure and ground state.", "The gap in r²SCAN+rVV10 is typically 20 to 30% too narrow, by our tests."], "values": {"electron_mass_mₑ": 1.0, "electron_masses_by_direction_mₑ": {"in the ab plane": 0.7, "along c": "over 50"}, "electron_density_of_states_mass_mₑ": 2.1, "effective_density_of_conduction_states_at_300_K_per_cm3": 7.7e+19, "conduction_bottom_at": "zone-boundary point k = (0.5, 0.5, 0)", "distance_to_the_next_conduction_band_eV": 0.7, "hole_mass_mₑ": 7.4, "hole_masses_by_direction_mₑ": {"in the ab plane": 5.9, "along c": 16}, "hole_density_of_states_mass_mₑ": 8.7, "effective_density_of_valence_states_at_300_K_per_cm3": 6.5e+20, "valence_top_at": "zone-boundary point k = (0.5, 0.5, 0)", "distance_to_the_next_valence_band_eV": 0.0}, "structure": {"cell": {"a": 4.589, "c": 16.544}, "sites": [["Rb", "4e", 0, 0, 0.3625], ["Ca", "2a", 0, 0, 0], ["H", "4c", 0, 0.5, 0], ["Cl", "4e", 0, 0, 0.1647]], "relaxed_in": "r²SCAN+rVV10", "starting_structure": "a calculated one from the Alexandria database"}, "ground_state": {"method": "r²SCAN+rVV10", "program": "dft", "energy_above_hull_meV_per_atom": 58, "magnetic_order": "none"}, "notes_on_the_results": {"notes": ["Electrons, whose edge lies at the zone-boundary point k = (0.5, 0.5, 0): 0.70 mₑ in the ab plane and 81 along c, with a harmonic mean of 1.05. Their density-of-states mass, with all bands and valleys, is 2.12 mₑ. At the edge's own wavevector, the next band lies 0.75 eV higher. Among the states within 0.1 eV of the edge, that vertical distance falls to about 0.70 eV."]}, "run_times": {"this_property": ["r²SCAN+rVV10 single point with band energies, 3 runs (7 atoms, 75 k-points): from 10 s (bands at 81 k-points) to 12 s (bands at 112 k-points) on 4 vCPUs (Intel Xeon), summing to 33 s.", "r²SCAN+rVV10 single point with band energies, 2 runs (7 atoms, 75 k-points, bands at 320 k-points): 8 to 9 s each on 16 vCPUs (Intel Xeon).", "BoltzTraP2, band interpolation and Boltzmann transport (7 atoms, 3 bands, 217 irreducible k-points): 3 s on 4 vCPUs (AMD EPYC).", "Together these used 6.9 vCPU-minutes."]}}